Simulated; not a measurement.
{"formula": "Hf2Cr2C3", "space_group": "C2/m", "property": "phonon-limited electrical resistivity", "method": {"name": "An attempt at harmonic phonons and their coupling to the electrons by linear response in r²SCAN, without spin–orbit coupling, and then at the Boltzmann equation, whose result our own script scales to the converged plasma energy", "program": "dft", "known_error": "In our tests it gave 0.35 to 1.6 times the measured resistivities of 37 compounds, and typically 0.85 times."}, "notes": ["Spin fluctuations are left out, and if they are strong here they would add to the resistivity.", "The remaining notes are on the crystal's structure and ground state.", "r²SCAN puts the magnetic metals Cr, Fe and Co too low in energy beside many of their compounds, so one that has been made can seem unstable, most of all where that element is among its competing phases.", "r²SCAN can give a metal moments that are too large, or that the real one lacks, and can choose the wrong order."], "caution": "Some of these results are doubtful; see the notes after them.", "structure": {"cell": {"a": 10.68, "b": 3.148, "c": 5.21, "beta": 109.52}, "sites": [["Hf", "4i", 0.3898, 0, 0.1638], ["Cr", "4i", 0.1552, 0, 0.3366], ["C", "2a", 0, 0, 0], ["C", "4i", 0.2454, 0, 0.7357]], "relaxed_in": "r²SCAN", "starting_structure": "a calculated one, made by putting other elements into a structure from the Materials Project or the Crystallography Open Database and relaxing it with the learned potential PET-OMat"}, "values": {"resistivity_300K_microohm_cm": null}, "ground_state": {"method": "r²SCAN", "program": "dft", "energy_above_hull_meV_per_atom": 56, "magnetic_order": "antiferromagnetic"}, "notes_on_the_results": {"notes": ["No value is given. The ground state has moments, which a run in PBEsol didn't keep, and this calculation is of the crystal without them.", "The run's numbers follow all the same. They may be far off.", "The DFT code relaxed the crystal again in r²SCAN, where its volume is 1.9% smaller and its cell's proportions change by 2%. Linear response gave its harmonic phonons and their coupling to the electrons, on a mesh that stands for a supercell 12 Å wide. The electrons' smearing of 0.4 eV, with which the phonons were calculated, can hide a weak charge-density wave. For the sums over the Fermi surface, the phonons and their coupling were interpolated onto a much denser mesh.", "By the Boltzmann equation, phonons give a perfect crystal 34.2 μΩ cm at 300 K, as the inverse of its mean conductivity. Its principal values are 30.0 along b, 30.5 at 45° to a and 46.4 at 24° to c.", "Carriers, in r²SCAN: a plasma energy of 3.56 eV, 0.58 states per eV per atom at the Fermi level, and a root mean square speed of 0.31 × 10⁶ m/s. The plasma energy is a root mean square over directions. Its principal values are 3.03 at 20° to c, 3.75 at 40° to a and 3.83 along b.", "Scattering: λ = 0.46, and λ_tr = 0.47 with each collision counted by how much it turns the current. Half of λ_tr comes from phonons under 30.7 meV. The lifetime, by Drude's formula, is 11.3 fs.", "In μΩ cm, the resistivity is 1207 λ_tr over the square of the plasma energy in eV, times 0.81 for how fully 300 K excites the phonons, and times 0.95 for the rest: the current favours the states that scatter least, and the bands change within kT of the Fermi level. With only the temperature and the phonons' excitation changed, as in Ziman's formula, it rises by 0.451% per K at 300 K, and falls to 3.02 μΩ cm at 77 K, where that formula errs high. Half of the resistivity at 77 K comes from phonons under 17.4 meV.", "The mean free path, weighted by the current, is 4.46 nm. A square wire 8 nm wide along b, the best of three directions at right angles, would have 43.0 μΩ cm, if its walls scatter every electron diffusely. Wires in other directions may differ: in our two tests on cubic metals, they gave up to 7% more in NiAl, and about twice as much in ReO₃.", "By Drude's formula, the resistivity is scaled from the plasma energy on the Fermi surface's mesh to the converged one. The mean free path isn't scaled, and its change with the mesh isn't given. With an eighth of the points on the mesh for the Fermi surface, the resistivity comes out within 1%, and the wire's differs by under 1%. The full mesh's density of states is within 3% of the converged one. The phonons' own mesh wasn't refined. At q = (0, 0, 0.5), q = (0.5, 0.5, 0) and q = (1, 0, −0.5) in the reciprocal axes of the cell that is given, where a distortion would double the primitive cell, the phonons are merely interpolated, so an instability there could be missed."]}, "run_times": {"this_property": ["r²SCAN single point, 2 runs (7 atoms): 5 s (120 k-points) and 24 s (1,152 k-points) on 4 vCPUs (Intel Xeon).", "r²SCAN relaxation (7 atoms, 525 k-points, 8 steps): 17 s on 4 vCPUs (AMD EPYC 9R45).", "r²SCAN DFPT electron–phonon coupling with its ground state, Boltzmann resistivity and Eliashberg equations (7 atoms, 432 k-points, 16-point q-mesh, 8,192-point fine k- and q-mesh): 98 min on 60 vCPUs (Intel Xeon).", "Together these used 98 vCPU-hours."]}}